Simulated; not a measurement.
{"formula": "Ba2Au3InGe4", "space_group": "P-4m2", "property": "optical response and colour of a metal", "method": {"name": "r²SCAN", "program": "our DFT code", "known_error": "In our tests on 21 metals, its reflectance near 633 nm missed the measured one by 4 percentage points in the median, but by 19 to 28 in copper, TiN and AuAl₂, and in an earlier test by 38 in VN."}, "notes": ["The spectrum is that of independent particles, without local fields or spin–orbit coupling. The free electrons' damping isn't calculated, but taken as 0.1 eV. The transitions between bands are smeared by 0.1 eV, and their lifetimes, which would smooth peaks and dips, are left out.", "A reflectance is a flat surface's at normal incidence, and the colour is that of its mirror reflection in daylight. They and ε are means over polarisations. The film is free-standing and has that mean ε, and the sunlight is AM1.5G. The sphere is far smaller than the wavelength, and a value for a range is a mean over photon energy. The dip is the lowest clear local minimum from 390 to 750 nm, and its place is only rough.", "r²SCAN puts the filled d bands of Au too high, so any transitions from them begin too low, in a true metal by some tenths of an eV.", "The lowest plasmon is taken as the first energy at which ε₁ rises through zero with an ε₂ under 2, or under 5 if that zero is sharp. The strongest peak of energy loss can lie far higher. Over 8 eV ε₁ often grazes zero, so the plasmon can be many eV wide, and another zero could have counted. Its energy hasn't been tested against measurement."], "values": {"unscreened_plasma_energy_of_free_electrons_eV": 4.07, "least_unscreened_plasma_energy_over_polarisations_eV": 2.45, "polarisation_of_plasmon_and_onset": "across c", "lowest_plasmon_eV": 11.88, "interband_onset_eV": null, "reflectance_percent": {"450 nm": 49, "550 nm": 52, "633 nm": 52, "650 nm": 52}, "permittivity_at_633_nm": {"ε1": 1.2, "ε2": 19}, "dip_in_reflectance": {"wavelength_nm": 750, "reflectance_percent": 47}, "interband_ε2": {"0.5 eV": 62, "0.75 eV": 39, "1 eV": 22, "1.25 eV": 18, "1.5 eV": 14, "2 eV": 18, "3 eV": 14, "5 eV": 6.6}, "colour_CIELAB": {"L*": 77, "a*": -1, "b*": 3, "C*": 3}, "sunlight_absorbed_by_an_opaque_piece_percent": 42, "daylight_through_a_10_nm_film_percent": 25, "width_of_hyperbolic_range_eV": 0.0, "absorption_of_a_small_sphere_in_water_um2_per_um3": {"400 to 700 nm": 16, "700 to 1350 nm": 7.2}, "mean_interband_ε2_from_800_to_2500_nm": 28}, "structure": {"cell": {"a": 4.618, "c": 10.96}, "sites": [["Ba", "2g", 0, 0.5, 0.2582], ["Au", "1a", 0, 0, 0], ["Au", "2g", 0, 0.5, 0.6187], ["In", "1b", 0.5, 0.5, 0], ["Ge", "1c", 0.5, 0.5, 0.5], ["Ge", "1d", 0, 0, 0.5], ["Ge", "2g", 0, 0.5, 0.8572]], "relaxed_in": "r²SCAN", "starting_structure": "a calculated one from the Alexandria database"}, "ground_state": {"method": "r²SCAN", "program": "our DFT code", "energy_above_hull_meV_per_atom": 17, "magnetic_order": "none"}, "repeats": [{"of": "a metal's optical spectrum", "report": ["Where the record gives no value, any figure that this repeat has for it isn't a value either.", "Optical spectrum by independent particles, in VASP with r²SCAN, on the structure that r²SCAN relaxed in our DFT code, without local fields or spin–orbit coupling. It takes from our DFT code what the highest bands add to ε₁. The free electrons' damping isn't calculated, but taken as 0.1 eV. VASP smears the transitions by 0.25 eV, against 0.1 in our DFT code, so more of the lowest ones' absorption can show at 0.5 eV.", "The free electrons' plasma energy is 4.00 eV (4.6 across c and 2.4 along c). The plasmon is given for light polarised across c, where the crystal conducts best. With the other transitions, the lowest plasmon lies at 11.92 eV, where that polarisation's ε₁ rises through zero and ε₂, with the free electrons' part, is 0.93.", "The transitions between bands give a mean ε₂ of 78 at 0.5 eV, 24 at 1 eV, 18 at 2 eV, 13 at 3 eV and 6.5 at 5 eV. For light polarised across c, their ε₂ is already over 1 at 0.3 eV, the lowest energy that is looked at, so no onset is given. A clear window, in which it stays under 1 just above the plasmon, is looked for only where the plasmon lies under 5 eV.", "At 633 nm (1.96 eV) the mean ε is 1.1 + 18i, which carries no surface plasmon at this wavelength, so that the quality −ε₁/ε₂ counts as 0, and a flat surface reflects 52%, as a mean over polarisations. By axis, ε is −0.69 + 18i across c and 4.7 + 19i along c. By axis it reflects 53% across c and 50% along c, a contrast of 3 points.", "It reflects 50% at 450 nm, 52% at 550 nm and 51% at 650 nm. In daylight that is a lightness L* of 77, with a* = −1 (red is positive and green negative) and b* = 2 (yellow is positive and blue negative), for a chroma of 2.", "An opaque piece absorbs 42% of sunlight (AM1.5G), and a free film 10 nm thick, with its ε averaged over directions, would pass 26% of daylight.", "A sphere of it in water, far smaller than the wavelength, has a cross-section for absorption, in μm² for each μm³, of 17 from 400 to 700 nm and 7.0 from 700 to 1350 nm, as means over photon energy. It has no strong, clear peak between 0.5 and 5 eV, but rises to 77 by 5 eV. The sphere's plasmon needs ε₁ near −3.5 and a small ε₂.", "From 800 to 2500 nm the transitions between bands give a mean ε₂ of 31. Within that range their ε₂ is 78 at 0.5 eV, 42 at 0.75 eV, 24 at 1 eV, 18 at 1.25 eV and 16 at 1.5 eV.", "From 1.23 eV to 2.88 eV, ε₁ is negative for one polarisation and positive for another, and that is the widest of several such stretches. But to count as hyperbolic it has to be larger in size than ε₂ in both, and no such range is 0.05 eV wide. Within that stretch it comes nearest at 1.50 eV, where ε is −3.8 + 16i across c and 4.1 + 18i along c.", "These values are from the mean of the spectra on several k-meshes, whose plasma energies are 3.9, 4.0 and 4.1 eV."]}], "notes_on_the_results": {"notes": ["The free electrons' plasma energy is 4.07 eV (4.7 across c and 2.4 along c). The plasmon is given for light polarised across c, where the crystal conducts best. That polarisation's ε₁ first rises through zero at 1.61 eV, but with an ε₂ of 14 that is too damped to count as a plasmon. The lowest zero that is sharp, or has little loss, is the plasmon at 11.88 eV.", "Up to 8 eV, the mean ε₂ of the transitions between bands has a local peak of 19 at 2.0 eV. For light polarised across c, the ε₂ of the transitions between bands is already over 1 at 0.3 eV, the lowest energy that is looked at, so no onset is given. A clear window, in which it stays under 1 just above the plasmon, is looked for only where the plasmon lies under 5 eV.", "At 633 nm, by axis, ε is −1.1 + 18i across c and 5.9 + 20i along c. Depending on the polarisation, it reflects 54% across c and 50% along c, a contrast of 4 points.", "Between 0.5 and 5 eV, a small sphere of it in water absorbs with its most prominent peak at 1.56 eV, where its cross-section for each volume is 11 μm² per μm³ and ε is −1.8 + 13i for the polarisation that absorbs most. By 5 eV that cross-section has risen further, to 76. The sphere's plasmon needs ε₁ near −3.5 and a small ε₂.", "From 1.88 eV to 3.00 eV, ε₁ is negative for one polarisation and positive for another, and that is the widest of several such stretches. But to count as hyperbolic it has to be larger in size than ε₂ in both, and no such range is 0.05 eV wide. Within that stretch it comes nearest at 2.23 eV, where ε is −2.0 + 17i across c and 2.2 + 19i along c."]}, "run_times": {"this_property": ["Our DFT code, r²SCAN single point with independent-particle optics (10 atoms, 256 k-points, 128-point k-mesh for the optics, 150 bands, k·p interpolation between the k-points): 2.0 min on 4 vCPUs (AMD EPYC)."]}}